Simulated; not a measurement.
{"formula": "Fe2O(SO4)2·7H2O", "space_group": "P-1", "property": "relaxed structure and formation energy", "method": {"name": "r²SCAN+U+rVV10 (U = 2.5 eV on Fe)", "program": "dft", "known_error": "On molecular and organic crystals with hydrogen in our tests, none with a Hubbard U, it put 14 formation energies 0.1 eV per atom below their measured enthalpies, and made volumes 5% too small, on average. Its competing phases and elements may have used one too. Put on one zero, their energies agreed within 0.13 meV per atom in nine of ten, but about one magnetic run in fifty ended in another state."}, "notes": ["The hull is built from a list of measured and predicted phases of these elements, in the same method. Most of those were relaxed by a learned potential and then loosely by DFT, which in a few left the potential's cell as it was.", "The energies of the metals with a U, and of O₂, F₂ and Cl₂, each have a shift that is fitted to measured formation enthalpies.", "The formation energy leaves out zero-point energy, which matters with so much hydrogen.", "A label such as Fe1 counts that element's sites, in the structure's order.", "The formation energy is relative to Fe's fitted energy, H₂ molecules, orthorhombic S₈ and O₂'s fitted energy.", "Our list of phases has no other structure of this formula, so none was compared.", "In our tests on oxides, the gap in r²SCAN with a U missed measured ones by 0.5 eV on average, and was about as often too wide as too narrow.", "r²SCAN+U+rVV10 can choose the wrong magnetic order, or give one to a crystal that really has none."], "structure": {"cell": {"a": 6.587, "b": 8.68, "c": 11.479, "alpha": 98.79, "beta": 95.7, "gamma": 90.14}, "sites": [["Fe", "2i", 0.1454, 0.4086, 0.4352], ["Fe", "2i", 0.2278, 0.4302, 0.7395], ["H", "2i", 0.0294, 0.8094, 0.467], ["H", "2i", 0.0558, 0.86, 0.6054], ["H", "2i", 0.0659, 0.7534, 0.2169], ["H", "2i", 0.1113, 0.1336, 0.7354], ["H", "2i", 0.1684, 0.9055, 0.7967], ["H", "2i", 0.1947, 0.7937, 0.0529], ["H", "2i", 0.3114, 0.8761, 0.174], ["H", "2i", 0.3436, 0.9521, 0.7236], ["H", "2i", 0.311, 0.1209, 0.2807], ["H", "2i", 0.34, 0.3765, 0.9594], ["H", "2i", 0.3807, 0.9903, 0.3548], ["H", "2i", 0.4523, 0.6506, 0.6811], ["H", "2i", 0.5301, 0.3331, 0.8838], ["H", "2i", 0.4709, 0.361, 0.1847], ["S", "2i", 0.0752, 0.3153, 0.1448], ["S", "2i", 0.4399, 0.715, 0.4326], ["O", "2i", 0.0383, 0.1935, 0.4618], ["O", "2i", 0.0299, 0.5323, 0.8473], ["O", "2i", 0.0468, 0.2368, 0.7312], ["O", "2i", 0.0633, 0.812, 0.912], ["O", "2i", 0.1166, 0.4937, 0.597], ["O", "2i", 0.1438, 0.2864, 0.2687], ["O", "2i", 0.1948, 0.9547, 0.7284], ["O", "2i", 0.2589, 0.3242, 0.0838], ["O", "2i", 0.2598, 0.7747, 0.1298], ["O", "2i", 0.2865, 0.5907, 0.3828], ["O", "2i", 0.3428, 0.8636, 0.4622], ["O", "2i", 0.4037, 0.395, 0.8891], ["O", "2i", 0.3963, 0.0293, 0.2803], ["O", "2i", 0.4091, 0.6281, 0.7558], ["O", "2i", 0.4164, 0.2738, 0.6579], ["O", "2i", 0.4428, 0.3306, 0.4597]], "relaxed_in": "r²SCAN+U+rVV10 (U = 2.5 eV on Fe)", "before_relaxation": {"source": "a measured one from the Crystallography Open Database", "space_group": "P-1", "cell": {"a": 6.655, "b": 8.92, "c": 11.605, "alpha": 97.26, "beta": 95.63, "gamma": 90.38}, "sites": [["Fe", "2i", 0.144, 0.4127, 0.436], ["Fe", "2i", 0.2251, 0.4261, 0.7368], ["H", "2i", 0.0309, 0.8047, 0.484], ["H", "2i", 0.0364, 0.8394, 0.596], ["H", "2i", 0.0419, 0.7532, 0.226], ["H", "2i", 0.092, 0.1547, 0.7341], ["H", "2i", 0.1648, 0.92, 0.79], ["H", "2i", 0.2158, 0.7898, 0.061], ["H", "2i", 0.2982, 0.8629, 0.1578], ["H", "2i", 0.3054, 0.957, 0.7288], ["H", "2i", 0.3317, 0.1092, 0.2799], ["H", "2i", 0.3464, 0.3761, 0.9458], ["H", "2i", 0.3908, 0.9997, 0.3376], ["H", "2i", 0.4381, 0.6412, 0.6921], ["H", "2i", 0.4929, 0.3345, 0.884], ["H", "2i", 0.4942, 0.3753, 0.2019], ["S", "2i", 0.0789, 0.3324, 0.1507], ["S", "2i", 0.446, 0.7111, 0.4322], ["O", "2i", 0.0278, 0.2043, 0.4603], ["O", "2i", 0.035, 0.525, 0.8422], ["O", "2i", 0.0479, 0.2378, 0.7328], ["O", "2i", 0.0486, 0.793, 0.9063], ["O", "2i", 0.1115, 0.4867, 0.5957], ["O", "2i", 0.1462, 0.3024, 0.2727], ["O", "2i", 0.1861, 0.9559, 0.7325], ["O", "2i", 0.2592, 0.3525, 0.0925], ["O", "2i", 0.2619, 0.781, 0.126], ["O", "2i", 0.2915, 0.5921, 0.3899], ["O", "2i", 0.3525, 0.8551, 0.4587], ["O", "2i", 0.3932, 0.3841, 0.886], ["O", "2i", 0.3973, 0.0343, 0.2777], ["O", "2i", 0.4081, 0.6149, 0.7516], ["O", "2i", 0.4175, 0.2808, 0.6603], ["O", "2i", 0.4333, 0.3318, 0.4622]]}}, "values": {"formation_energy_eV_per_atom": -1.301, "energy_above_hull_meV_per_atom": 0, "band_gap_eV": 2.82, "gap_is_direct": false, "least_direct_gap_eV": 2.85, "density_g_per_cm3": 2.29, "volume_Å3_per_atom": 9.49, "magnetic_order": "ferrimagnetic", "kind_of_order_is_decided_in_this_method": true, "net_moment_μB_per_formula_unit": 0.0, "dimensions_of_bonding": 1, "is_polar": false, "nearest_neighbours_Å": {"H–O": 0.97, "S–O": 1.45, "Fe–O": 1.89}, "neighbours": {"Fe1 and Fe2": "6 O at 1.89 to 2.08 Å [FeO₆ octahedron, angles 79 to 100°]", "H1": "1 O at 0.97 Å, facing 1 O at 2.12 Å (O–H···O 126°)", "H2, H3, H4, H7, H8, H10, H13 and H14": "1 O at 0.98 to 1.00 Å, facing 1 O at 1.64 to 1.73 Å (O–H···O 166 to 178°)", "H5, H6, H9, H11 and H12": "1 O at 0.97 to 0.98 Å, facing 1 O at 1.79 to 1.85 Å (O–H···O 163 to 175°)", "S1 and S2": "4 O at 1.45 to 1.51 Å", "O1, O3, O12 and O14": "2 H at 0.97 to 1.00 Å (106 to 109° apart) and 1 Fe at 2.04 to 2.07 Å", "O2, O6, O10, O15 and O16": "1 S at 1.48 to 1.51 Å and 1 Fe at 2.00 to 2.08 Å (S–O–Fe 130 to 139°)", "O4, O8 and O11": "1 S at 1.45 to 1.46 Å", "O5": "3 Fe (1 at 1.89, 1 at 1.92 and 1 at 1.95 Å)", "O7, O9 and O13": "2 H at 0.97 to 0.99 Å (106 to 107° apart)"}, "shortest_distances_of_other_pairs_Å": {"Fe–Fe": 2.87}, "lowest_mixture_of_other_formulas": [{"formula": "Fe2(SO4)3·11H2O", "space_group": "P-1", "share_of_atoms": 0.588, "formation_energy_eV_per_atom": -1.269}, {"formula": "Fe3H9S2O15", "space_group": "P1", "share_of_atoms": 0.341, "formation_energy_eV_per_atom": -1.393, "structure_is_from": "the Materials Project"}, {"formula": "H2O", "space_group": "R-3", "share_of_atoms": 0.071, "formation_energy_eV_per_atom": -1.085, "structure_is_from": "the Materials Project"}], "energy_above_that_mixture_meV_per_atom": -3}, "measured": ["Measured at 296 K: a = 6.655 Å, b = 8.920 Å, c = 11.605 Å, α = 97.26°, β = 95.63° and γ = 90.38° (Mereiter, The Cambridge Structural Database, 2018; COD 9017474). The relaxed volume is 5.1% smaller. In the measured cell, the relaxed fractional coordinates put every atom within 0.27 Å of its measured place.", "Measured: density 2.2 g/cm³ (amarantite, 298 K).", "Measured: density 2.2 g/cm³ (amarantite, measured specific gravity).", "Measured: density 2.286 g/cm³ (amarantite, single crystal).", "Measured: volume 10.00 Å³/atom (296 K, diffraction).", "Measured: volume 9.86 Å³/atom (100 K, diffraction)."], "notes_on_the_results": {"notes": ["DFT reaches this structure both by itself and after a learned potential has taken the relaxation's first steps. No distortion of lower symmetry was looked for, except any that an order of spins or orbitals brings, so the crystal may be unstable against one.", "Its volume ends 5% smaller than in the measured structure from which it began. The calculation leaves out thermal and zero-point expansion.", "Through its 6 O, Fe1 shares an edge with 1 Fe, and corners with 2 Fe (Fe–O–Fe 128 to 131°) and 3 S. Through its 6 O, Fe2 shares corners with 2 Fe (Fe–O–Fe 128 to 131°) and 2 S. Through its 4 O, S1 shares corners with 2 Fe. Through its 4 O, S2 shares corners with 3 Fe.", "The strongest bonds, judged by their lengths, form chains and separate H₂O groups, and the shortest contact between those is H–O at 1.64 Å. Between atoms other than H it is O–O at 2.63 Å.", "The relaxed crystal is itself among the listed phases, one from the Materials Project, and the Materials Project or the COD lists a sample in its space group.", "Its opposed Fe moments are equal, as in an antiferromagnet, and it counts as ferrimagnetic only because no symmetry relates their sites.", "Occupations of the d shells' natural orbitals, out of 1 for each spin, with U = 2.5 eV on Fe: Fe1, majority 1.00 × 3, 0.99 × 2 and minority 0.28, 0.21, 0.11, 0.09, 0.08; Fe2, majority 1.00, 0.99 × 4 and minority 0.26, 0.21, 0.11, 0.10, 0.06.", "The band gap is indirect, from Γ to the zone-boundary point k = (0.5, −0.5, 0). Both edges of the gap belong to the spin of the negative moments. The least direct gap within one spin lies at Γ. Here k is in the reciprocal axes of the conventional cell."]}, "run_times": {"relaxation_and_ground_state": ["The learned potential PET-OMat, first guess at the structure, which DFT may not use (68 atoms): 30 s on 4 vCPUs (AMD EPYC).", "r²SCAN+U+rVV10 single point, 43 runs: from 7 s (68 atoms, 18 k-points, light settings) to 37 s (136 atoms, 12 k-points, spin-polarised, light settings) on 16 vCPUs (AMD EPYC), summing to 18 min.", "r²SCAN+U+rVV10 relaxation, 7 runs (spin-polarised): from 59 s (68 atoms, 12 k-points, 10 steps) to 2.6 min (136 atoms, 8 k-points, 10 steps) on 16 vCPUs (AMD EPYC), summing to 10 min.", "r²SCAN+U+rVV10 single point with band energies, 2 runs (68 atoms, 72 k-points, spin-polarised): 1.8 min (bands at 58 k-points) and 2.2 min (bands at 96 k-points) on 16 vCPUs (AMD EPYC).", "Together these used 8.7 vCPU-hours."]}}